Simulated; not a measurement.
{"formula": "MnH2C6O4S", "space_group": "C2/c", "property": "magnetocrystalline anisotropy and orbital moments", "method": {"name": "r²SCAN with spin–orbit coupling, in the projected form, by second variation", "program": "dft", "known_error": "On insulators with first-row d³ or high-spin d⁵ ions in our tests, it missed the measured anisotropy by up to 0.35 meV per magnetic atom. On eight of those in the DFT code, second variation missed by up to 0.13 meV, which was half of that crystal's measured value, and gave the wrong sign for one with a tiny anisotropy. r²SCAN has no unique form for spins that can tilt. On 60 random magnets with small cells, in the DFT code but with older PAW data and coarser k-meshes, the spin–orbit part in its multicollinear form, which we trust less, differed from the projected form's by a median of 21%, and had the other sign for 6. In the projected form, second variation came within 10% of self-consistent runs for 56 of the 58 of those that had both."}, "notes": ["The anisotropy is for 0 K, and includes the dipolar energy.", "The remaining notes are on the crystal's structure and ground state.", "Without a U, the gap in r²SCAN+rVV10 of a compound with moments on an open d shell can be several times too narrow.", "r²SCAN+rVV10 can choose the wrong magnetic order, or give one to a crystal that really has none."], "structure": {"cell": {"a": 4.562, "b": 26.264, "c": 6.033, "beta": 110.16}, "sites": [["Mn", "4e", 0, 0.2228, 0.25], ["H", "8f", 0.2246, 0.4277, 0.9668], ["C", "8f", 0.071, 0.369, 0.1611], ["C", "8f", 0.1227, 0.4173, 0.0976], ["C", "8f", 0.1399, 0.3248, 0.0345], ["O", "8f", 0.0236, 0.2842, 0.4881], ["O", "8f", 0.1518, 0.1696, 0.0547], ["S", "4e", 0, 0.4624, 0.25]], "relaxed_in": "r²SCAN+rVV10", "starting_structure": "a measured one from the Crystallography Open Database"}, "values": {"anisotropy_constant_MJ_per_m3": 0.063, "anisotropy_energy_meV_per_magnetic_atom": 0.066, "easy_axis": "[0.90 0 1]", "hard_axis": "[3 0 −1]", "direction_is_clear_of_the_known_error": false}, "ground_state": {"method": "r²SCAN+rVV10", "program": "dft", "energy_above_hull_meV_per_atom": 200, "magnetic_order": "antiferromagnetic"}, "notes_on_the_results": {"notes": ["In the calculated order, spins are parallel out to 3.41 Å, and opposed in all of the Mn–Mn pairs at 4.56 Å and in all at 4.59 Å. The real crystal's pattern can be another.", "Spin–orbit coupling is added to the collinear state by second variation. In r²SCAN the spin moments within atomic spheres are Mn ±4.14 μB. Without spin–orbit coupling, and on a rough k-mesh, the gap is about 2.3 eV.", "The easiest direction comes out as [0.90 0 1]. Spins along b cost 0.066 meV per magnetic atom more, and along [3 0 −1], the hardest, 0.157. The barrier between the first two is K = 0.063 MJ/m³. In our tests on insulators semilocal functionals have missed by as much as this K, so which direction is easiest is in some doubt. The order has less symmetry than the crystal, and this is for the domain whose spins are reversed by the shortest step along [1 −1 0] and kept by that along [110].", "In meV per magnetic atom, the energy along b less that along [0.90 0 1] is made of +0.014 from spin–orbit coupling in second variation and +0.052 from the dipolar fields between the atoms (without a sample's shape). Half the change in each element's spin–orbit energy is Mn +0.011, H +0.000, C +0.000, O +0.004, S −0.001. That splits what two elements cause together equally between them, and would add up to the first part if second order were exact.", "Orbital moments projected on orthogonalised (Löwdin) atomic orbitals are all under 0.002 μB.", "The dipolar part is summed over the spin density of the run without spin–orbit coupling. It leaves out each atom's field on itself, taking an atom to be all the points that lie nearest to it. With touching spheres as the atoms, it would be +0.053 meV per magnetic atom, in place of +0.052.", "In its projected form, r²SCAN sees the spin density only along the direction that is being tested, so a tilt of the spins away from that direction has no exchange field.", "The finest k-mesh has 144 points, with a smearing of 0.05 eV. The directions are compared by their free energies at that smearing. The PAW data and the cutoff, of 594 eV, are the defaults of the DFT code."]}, "run_times": {"this_property": ["r²SCAN single point (56 atoms, 18 k-points, spin-polarised): 20 s on 8 vCPUs (Intel Xeon).", "NumPy and SciPy, dipolar sum over the spin density: 38 s on 8 vCPUs (Intel Xeon).", "r²SCAN single point with force-theorem magnetic anisotropy, continued from the converged state, 2 runs (56 atoms, 18 k-points, spin-polarised): 92 s and 3.8 min (144-point k-mesh for the non-self-consistent bands) on 8 vCPUs (Intel Xeon).", "Together these used 51 vCPU-minutes."]}}